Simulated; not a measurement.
{"formula": "MgSc2Se4", "space_group": "Fd-3m", "property": "point defect", "of": {"defect": "interstitial H"}, "method": {"name": "r²SCAN supercell at one k-point, searched from several starting structures in PBEsol, corrected for its size, and set against HSE06's band edges", "program": "VASP 6.6.1, with our DFT code for the band edges and the permittivity, and pydefect 0.10.1 for the correction", "known_error": "Hydrogen's levels were 0.07 eV from measured ones on average in eight semiconductors; formation energies were 0.5 eV off for Schottky and Frenkel pairs, nearly all in halides, and a like calculation of neutral oxygen vacancies was 0.8 eV off."}, "notes": ["Charges from +1 to −1 were calculated, in a supercell of 56 atoms whose images lie 11.2 Å apart. There, at one mean-value k-point, away from Γ, VASP relaxed ten defect structures with PBEsol, and then, with r²SCAN, the best at each charge that the defect held. A relaxation stops, often at its first step in the second functional, once it is predicted to gain under 4 meV more in the first or 8 meV in the second, and that gain is counted. One that runs out of steps may have up to 50 meV left. The size correction (after Kumagai and Oba) uses a static permittivity of 14.6.", "H₂ is taken as no richer than at 1000 K and 1 bar, and all else is at 0 K.", "Only its likeliest places were calculated, so a lower one may have been missed. Only the nearest neighbours are listed, so longer bonds may be left out.", "The remaining notes are on the crystal's structure and ground state.", "The gap in r²SCAN is typically 20 to 30% too narrow, by our tests."], "caution": "The crystal's structure or ground state is in some doubt; see the notes after the results.", "structure": {"origin_choice": 2, "cell": {"a": 11.176}, "sites": [["Mg", "8a", 0.125, 0.125, 0.125], ["Sc", "16d", 0.5, 0.5, 0.5], ["Se", "32e", 0.2575, 0.2575, 0.2575]], "relaxed_in": "r²SCAN", "starting_structure": "a calculated one from the Materials Project"}, "values": {"host_band_gap_eV": 2.03, "stable_charges": [1, -1], "transition_levels": [{"charges": "+1/-1", "above_valence_band_eV": 1.52, "below_conduction_band_eV": 0.51}], "formation_energy_with_fermi_level_at_valence_band_top_eV": {"+1": 0.61, "-1": 3.65}, "formation_energy_with_fermi_level_in_mid_gap_eV": 1.63, "growth_for_these_energies": {"favours_the_defect": "most", "chemical_potentials_from_elements_at_0_K_eV": {"H": -0.71}, "in_equilibrium_with": ["H₂ gas at 1000 K and 1 bar"]}}, "ground_state": {"method": "r²SCAN", "program": "our DFT code", "energy_above_hull_meV_per_atom": 0, "magnetic_order": "none"}, "notes_on_the_results": {"notes": ["Aligned by the mean electrostatic potential, HSE06's valence-band top lies 0.25 eV below r²SCAN's, and its conduction-band bottom 0.24 eV above r²SCAN's, whose gap is 1.54 eV with the supercell's settings. Unless it is said below, a deep level stays put while those edges move, so its depth changes by that edge's shift.", "The level (+1/−1) takes more than one electron at once (negative U), and there the charge 0 lies 0.48 eV higher by a hydrogen-like estimate.", "At a charge of +1, it has 1 Se at 1.54 Å. At a charge of −1, it has 4 Sc at 2.18 to 2.20 Å and 4 Se at 2.48 Å.", "The remaining notes are on the crystal's structure and ground state.", "Learned potentials relaxed some other structures of this formula and put them higher, and DFT didn't calculate them, so one may still be lower."]}, "run_times": {"this_property": ["Our DFT code, r²SCAN single point (14 atoms, 3×3×3 k-mesh): 5 s on 4 vCPUs (AMD EPYC 9R45).", "Our DFT code, HSE06 single point (14 atoms, 3×3×3 k-mesh): 29 s on 16 vCPUs (AMD EPYC).", "Our DFT code, r²SCAN single point with band energies (14 atoms, 4×4×4 k-mesh, bands at 4 k-points): 10 s on 4 vCPUs (AMD EPYC).", "Our DFT code, r²SCAN DFPT Γ-point phonons, permittivity and Born charges with their ground state (14 atoms, 4×4×4 k-mesh, further k-points of its own for the field's response): 1.8 min on 4 vCPUs (AMD EPYC 9R45).", "pydefect, finite-size charge corrections, 10 runs: 2 to 3 s each on 4 vCPUs (AMD EPYC), summing to 24 s.", "Its runs, timed or not, include those on the perfect crystal, and any on an element, but not those behind its hull of competing phases."]}}